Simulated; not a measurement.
{"formula": "AgPtF6", "space_group": "P-1", "property": "lattice thermal conductivity", "of": {"temperature_K": 300}, "method": {"name": "the phonons' Boltzmann equation with three-phonon, four-phonon and isotope scattering but none by spins, and wave-like tunnelling between branches, on forces from r²SCAN", "program": "The DFT code, phono3py 4.13 and FourPhonon 1.3, with our own scripts for the force constants", "known_error": "In our test of r²SCAN near 300 K on 7 crystals with such strongly damped phonons, it was typically a factor of 1.4 from the measured value, and mostly too low. None of those was a metal or a magnet, or held hydrogen."}, "notes": ["The crystal is taken as perfectly ordered, and any mixing of its elements on one kind of site, as in a solid solution, would usually lower the conductivity, and greatly if their masses differ widely.", "The conductivity is a mean over directions, for the perfect lattice as it is at 0 K, whether or not that survives to this temperature.", "The forces are those of the ferromagnetic state that was calculated, at 0 K. Heat that the spins carry is left out, and so is their scattering of phonons. That scattering would lower the lattice's part, above all where the spins are disordered. In our test at 300 K, MnF₂, MnO and MnTe, and NiO and Fe₂O₃ with a U, came out at 0.7 to 1.4 times their measured conductivities, but Cr₂O₃ at 3.4 times.", "The strongest bonds set the cubic forces' share, which says little of a loosely held atom.", "The carriers' medians are weighted by the heat that each mode carries, and that of the free path needn't be the product of the other two. These medians follow whichever modes still carry the heat, so more scattering can raise them.", "Branches are counted from the lowest at each wavevector.", "The phonons' mesh has 405 wavevectors, and a listed mode's share of the heat is that of all its equivalent wavevectors together. The modes nearest Γ also stand for the longer waves that the mesh misses, so their shares, and those of the lowest frequencies, depend on the mesh. The four-phonon rates are sampled at random, so the lifetime and share of a mode that is scattered mostly that way can be far off.", "Tunnelling between branches is in the conductivity, and is left out of the shares of the heat and of the medians.", "The grains' walls are taken to scatter every phonon. The values by axis within one grain have the bulk crystal's tunnelling.", "An element's sites are numbered in the order in which the structure lists them.", "The heat capacity and the diffusivity too are the vibrations' alone.", "Wavevectors q are in the reciprocal axes of the conventional cell.", "The values leave out spin–orbit coupling.", "The remaining notes are on the crystal's structure and ground state.", "The ground state's two gaps alone don't show whether spin–orbit coupling has inverted the bands.", "r²SCAN can choose the wrong magnetic order, or give one to a crystal that really has none."], "caution": "Some of these results are doubtful; see the notes after them.", "structure": {"cell": {"a": 5.009, "b": 5.062, "c": 10.194, "alpha": 77.09, "beta": 77.55, "gamma": 60.73}, "sites": [["Ag", "1a", 0, 0, 0], ["Ag", "1h", 0.5, 0.5, 0.5], ["Pt", "2i", 0.2013, 0.2867, 0.2497], ["F", "2i", 0.0796, 0.6653, 0.8677], ["F", "2i", 0.1356, 0.4332, 0.634], ["F", "2i", 0.1516, 0.9529, 0.3623], ["F", "2i", 0.2659, 0.6228, 0.1367], ["F", "2i", 0.4669, 0.9833, 0.8657], ["F", "2i", 0.49, 0.2275, 0.3667]], "relaxed_in": "r²SCAN", "starting_structure": "a calculated one from the Materials Cloud three-dimensional crystals database, as copied in the data set Massive Atomic Diversity"}, "values": {"conductivity_W_per_m_K": 1.7, "conductivity_by_axis_W_per_m_K": {"a": 1.6, "b": 1.8, "c": 1.9}, "principal_conductivities_W_per_m_K": [1.4, 1.8, 2.0], "isotopically_pure_conductivity_W_per_m_K": 1.7, "conductivity_in_100_nm_grains_W_per_m_K": 1.5, "conductivity_by_axis_within_one_100_nm_grain_W_per_m_K": {"a": 1.4, "b": 1.6, "c": 1.7}, "frequency_below_which_heat_is_carried_in_100_nm_grains_cm-1": {"50%": 42, "90%": 103}, "percent_of_heat_by_the_lowest_three_branches_in_100_nm_grains": 62, "lattice_thermal_diffusivity_mm2_per_s": 0.68, "isochoric_heat_capacity_MJ_per_m3_K": 2.54, "heat_carriers": {"median_free_path_nm": 8.9, "median_speed_km_per_s": 1.7, "median_lifetime_ps": 5.2, "percent_of_heat_capacity_that_carries_half_the_heat": 1.7}, "frequency_below_which_heat_is_carried_cm-1": {"50%": 38, "90%": 94}, "percent_of_heat_by_frequency_cm-1": {"0 to 20": 20, "20 to 40": 33, "40 to 60": 21, "60 to 80": 11, "80 to 100": 6, "100 to 120": 2, "120 to 140": 1, "140 to 160": 1, "over 160": 5}, "percent_of_heat_by_branch": {"1": 23, "2": 25, "3": 19, "4": 6, "5": 7, "6": 4, "7 to 48": 17}, "modes_that_carry_the_most_heat": [{"branch": 3, "at": "q = (0, 0, 1/5)", "equivalent_wavevectors": 2, "frequency_cm-1": 21, "speed_km_per_s": 3.1, "lifetime_ps": 28, "percent_of_heat": 2.8}, {"branch": 2, "at": "q = (0, 1/9, 0)", "equivalent_wavevectors": 2, "frequency_cm-1": 15, "speed_km_per_s": 2.8, "lifetime_ps": 22, "percent_of_heat": 2.2}, {"branch": 1, "at": "q = (0, 1/9, 0)", "equivalent_wavevectors": 2, "frequency_cm-1": 10, "speed_km_per_s": 2.0, "lifetime_ps": 38, "percent_of_heat": 2.1}, {"branch": 2, "at": "q = (1/9, 0, 0)", "equivalent_wavevectors": 2, "frequency_cm-1": 14, "speed_km_per_s": 2.8, "lifetime_ps": 20, "percent_of_heat": 2.0}, {"branch": 3, "at": "q = (1/9, 1/9, 0)", "equivalent_wavevectors": 2, "frequency_cm-1": 24, "speed_km_per_s": 2.8, "lifetime_ps": 18, "percent_of_heat": 1.7}, {"branch": 2, "at": "q = (0, 0, 1/5)", "equivalent_wavevectors": 2, "frequency_cm-1": 13, "speed_km_per_s": 2.4, "lifetime_ps": 22, "percent_of_heat": 1.4}, {"branch": 3, "at": "q = (0, 1/9, 0)", "equivalent_wavevectors": 2, "frequency_cm-1": 25, "speed_km_per_s": 3.2, "lifetime_ps": 10, "percent_of_heat": 1.4}, {"branch": 1, "at": "q = (0, 1/9, 1/5)", "equivalent_wavevectors": 2, "frequency_cm-1": 15, "speed_km_per_s": 2.4, "lifetime_ps": 20, "percent_of_heat": 1.3}], "heat_capacity_weighted_anharmonic_linewidth_percent_of_frequency": 4.9, "cubic_forces_at_classical_thermal_displacements_percent_of_harmonic": 17, "four_phonon_percent_of_heat_carrying_phonons_scattering": 16, "tunnelling_percent_of_conductivity": 20}, "ground_state": {"method": "r²SCAN", "program": "dft", "energy_above_hull_meV_per_atom": 0, "magnetic_order": "ferromagnetic"}, "notes_on_the_results": {"notes": ["The force constants were fitted to the forces in 142 randomly displaced supercells, without the long-range forces of Born charges, which couldn't be calculated.", "The direction of the lowest principal value lies 15° from the normal to b and c.", "The conductivity would be 17% higher without four-phonon scattering, and unchanged in the relaxation-time approximation.", "Our own correction for the longest sound waves, which phono3py's mesh samples poorly, gives 10% of the conductivity.", "Tunnelling isn't calculated again for the mean values without four-phonon scattering, with one isotope of each element and in grains, but is held at 0.35 W/(m K).", "By the fitted force constants, the lowest optical mode at Γ is 40 cm⁻¹, moving the atoms mostly along b, with 63% of its kinetic energy on Pt and 37% on F; and the lowest mode of the waves that double the cell, at q = (0, 0, 1/2), is 24 cm⁻¹, moving the atoms mostly along b, with 50% of its kinetic energy on Pt, 30% on F and 20% on Ag (20% on Ag1). Under 40 cm⁻¹ the fit can be off by tens of cm⁻¹, and can hide a weak instability.", "At 300 K its phonons are strongly damped. Heat then also shifts their frequencies, which is left out, and can change the value by a third or more.", "A separate calculation of its harmonic spectrum, by frozen waves, found no imaginary mode at its own wavevectors.", "The remaining notes are on the crystal's structure and ground state.", "Without a U, the gap in r²SCAN of a compound with moments on an open d shell can be several times too narrow."]}, "run_times": {"this_property": ["Drawing of randomly displaced supercells: 3 s on 4 vCPUs (Intel Xeon).", "r²SCAN single point, 146 runs (spin-polarised): from 40 s (48 atoms, 3×3×3 k-mesh) to 4.3 min (80 atoms, 30 k-points) on 16 vCPUs (AMD EPYC), summing to 3.9 h.", "PBEsol+U single point, 2 runs (16 atoms, 60 k-points, spin-polarised): 23 to 25 s each on 4 vCPUs (AMD EPYC).", "PBEsol+U single point (8 atoms, 840 k-points, spin-polarised): 31 s on 16 vCPUs (AMD EPYC).", "PBEsol+U search for the lowest filling of the orbitals (16 atoms, 12 k-points, spin-polarised, light settings): 70 s on 4 vCPUs (AMD EPYC).", "PBEsol+U relaxation, 3 runs (16 atoms, spin-polarised): from 32 s (96 k-points, 9 steps) to 59 s (400 k-points, 2 steps) on 16 vCPUs (AMD EPYC), summing to 2.4 min.", "PBEsol+U single point with band energies, 3 runs (8 atoms, 840 k-points, spin-polarised): from 23 s (bands at 52 k-points) to 29 s (bands at 532 k-points) on 16 vCPUs (AMD EPYC), summing to 78 s.", "phono3py and FourPhonon, phonon Boltzmann transport with three-phonon scattering and randomly sampled four-phonon processes, after a fit of force constants to given forces (16 atoms, 405 three-phonon q-points): 9.0 min on 16 vCPUs (AMD EPYC).", "Together these used 66 vCPU-hours."]}}